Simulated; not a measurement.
{"material": "amorphous Hf₆₅Si₃₅ oxynitride with 50% N", "nominal_atomic_percent": {"Hf": 25.0, "N": 30.77, "O": 30.77, "Si": 13.46}, "how_its_cells_were_made": "The learned potential PET-MAD-S 1.6 cooled 6 melts of about 104 atoms (starting temperature 4300 to 4500 K) at 96 to 98 K/ps, with its pressure corrected to DFT's, to 45% of their starting temperature, and then to 300 K in a few ps. VASP, in r²SCAN+rVV10 without spin, then relaxed each glass's atoms and volume at 0 K. Springs kept the hot anions from pairing. So fast a quench leaves more disorder than a real glass has, and the composition may really crystallise or unmix.", "cells": 6, "density": {"method": "The volume that VASP's r²SCAN+rVV10 gave after the learned potential's quench.", "known_error": "It was 4% from the measured density (root mean square) in 45 oxide glasses and dense films.", "g_per_cm3": 7.74}, "thermal_conductivity": {"method": "Calculated by the harmonic theory of Allen and Feldman, in r²SCAN+rVV10 without spin, by our plane-wave PAW DFT code. That relaxed each cell's atoms again at its volume, to 0.003 eV/Å, and found its force constants by perturbation theory, at 500 eV and Γ. They were interpolated to 4×4×4 wavevectors, with the long-ranged forces of the Born charges. A mode's diffusivity sums its couplings to the others by the heat flux, and we gave that sum's delta function a Gaussian's standard deviation of 1.3 meV, which is four spacings of the lower half of the modes. The modes have Bose–Einstein statistics, and the structure is frozen at every temperature. Anharmonicity, the long free paths of sound waves, any electrons' heat and a film's interfaces are left out.", "known_error": "It usually reads low, and it failed its check on films. For about 55 bulk oxide glasses at room temperature, it gave a median 0.8 of the measured value, and 0.65 to 1.1 for eight in ten. About a quarter of those were measured as diffusivities, which we multiplied by our own heat capacities. For 19 oxide and nitride films the median was 0.8 too, but that range was 0.5 to 1.6, and it predicted the changes between one laboratory's films no better than assuming none. In–Zn and In–Ga–Zn oxides read 0.45 to 0.75, and no oxide of Hf or Zr could be checked. Other temperatures are nearly unchecked, and the cold values can be much lower still, as Si₃N₄'s was at 100 K.", "numerical_tests": "In tests on three to fourteen oxide cells each, other k-points, a higher cutoff or HSE06 moved the value at 300 K by under 2%. Twice the atoms moved Al₂O₃'s by 2%, and SiO₂'s by −1 ± 8%. VASP's force constants, with our own sum, agreed within 3% in two cells.", "cautions": ["Some of these results are doubtful; see the notes after them."], "at_300_k_w_per_m_k": 0.684, "its_standard_error_over_the_cells": 0.009, "by_cell_at_300_k_w_per_m_k": {"1": 0.654, "2": 0.695, "3": 0.716, "4": 0.694, "5": 0.684, "6": 0.662}, "thermal_diffusivity_at_300_k_mm2_per_s": 0.297, "by_temperature_w_per_m_k": {"100 K": 0.325, "150 K": 0.449, "200 K": 0.548, "250 K": 0.626, "300 K": 0.684, "400 K": 0.763, "500 K": 0.809, "600 K": 0.838}, "notes_on_the_results": {"cautions": ["In cell 3, the Bragg reflections are near or over our limit for a glass, so there may be some crystalline order."]}}, "minimum_thermal_conductivity": {"method": "Cahill and Pohl's formula, for comparison, with the speeds of sound from Voigt's averages of VASP's r²SCAN+rVV10 elastic constants. For those a learned potential proposed how the ions follow a strain.", "known_error": "For about 75 oxides and nitrides, the value at 300 K was a median 1.0 times the measured one, and 0.7 to 1.6 for eight in ten. Such cells' Young's moduli average about a fifth under the measured ones, so the speeds are probably a tenth low.", "longitudinal_and_transverse_speeds_km_per_s": [5.19, 2.74], "at_300_k_w_per_m_k": 0.98, "at_high_temperature_w_per_m_k": 1.1}, "thermodynamics": {"method": "Our harmonic sums over the same r²SCAN+rVV10 modes of our DFT code, at constant volume.", "known_error": "They weren't checked against measurements. They leave out anharmonicity, expansion, the glass transition and the configurational entropy.", "heat_capacity_j_per_g_k": {"100 K": 0.118, "150 K": 0.177, "200 K": 0.226, "250 K": 0.266, "300 K": 0.297, "400 K": 0.341, "500 K": 0.368, "600 K": 0.385}, "vibrational_entropy_at_300_k_j_per_k_and_mole_of_atoms": 17.6, "zero_point_energy_mev_per_atom": 82.0}, "vibrations": {"method": "Our sums over the same harmonic r²SCAN+rVV10 modes and Allen–Feldman diffusivities of our DFT code, with the cells pooled. A participation ratio is 1 where all atoms share a mode's energy equally.", "known_error": "They weren't checked against measurements. In four cells of various glasses, VASP's wavenumbers agreed within about 5 cm⁻¹ (root mean square). So small a cell describes the lowest band poorly, and overstates a localised mode's participation ratio.", "columns": ["per cent of the modes", "their mean diffusivity in mm²/s", "per cent of the conductivity at 300 K", "their mean participation ratio at Γ", "per cent of the infrared intensity at Γ, by the Born charges of every cell"], "by_wavenumber_per_cm": {"0 to 100": [8.5, 0.514, 21.1, 0.18, 0.7], "100 to 200": [16.8, 0.314, 24.7, 0.23, 3.0], "200 to 300": [12.3, 0.235, 12.6, 0.32, 8.7], "300 to 400": [11.8, 0.267, 12.3, 0.33, 12.6], "400 to 500": [12.2, 0.275, 11.2, 0.31, 15.4], "500 to 600": [11.2, 0.273, 8.7, 0.3, 15.3], "600 to 700": [7.1, 0.256, 4.3, 0.24, 9.5], "700 to 800": [6.3, 0.215, 2.5, 0.18, 10.5], "800 to 900": [5.9, 0.176, 1.5, 0.15, 9.5], "900 to 1000": [4.9, 0.166, 0.9, 0.11, 8.8], "1000 to 1100": [2.6, 0.107, 0.2, 0.05, 5.1], "1100 to 1200": [0.4, 0.032, 0.0, 0.02, 0.9]}}, "dielectric_response": {"method": "Perturbation theory in r²SCAN+rVV10 by our DFT code, on a shifted 2×2×2 mesh, with the ions' part from the harmonic modes at Γ. One soft mode can dominate that part in a cell, so these are medians over every cell.", "known_error": "These weren't themselves checked against measurements. In 356 oxide cells both constants were a median 2% above those of a method in VASP, whose static constant erred by about 25% against measured oxides. That one was 1.6 to 1.8 times too high for five of nine films with much La or Zr, and only 0.4 to 0.6 of the four highest measured constants, those of Nb₂O₅, SrTa₂O₆, LaLuO₃ and a bismuth borate.", "electronic_dielectric_constant": 5.0, "static_dielectric_constant": 18.5, "mean_born_charges_e": {"Hf": 4.74, "N": -2.93, "O": -2.42, "Si": 3.42}}, "run_times": ["r²SCAN+rVV10 relaxation, perturbation theory with a field and Allen–Feldman sums in our DFT code, 6 runs (104 atoms): 758 to 1,041 s each on 16 vCPUs (AMD EPYC)."]}